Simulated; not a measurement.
{"series": "Knocking Cl off Si₀.₅Ge₀.₅(100)-(2×1), with one Cl on each dimer atom, from atom 75", "what_changes": "the kick's angle from the normal, at one azimuth", "about": "These values are gathered from the members' own records, and the series may have further members that aren't given here. A pair of members is compared in the methods that have both. The methods disagree on it if two put it in opposite orders, each by more than any stated margin, and it's otherwise too close to tell if one is within that margin. Signs are counted likewise. A percentage is null where the mean size is within the margin. Agreement between methods doesn't show that they're right.", "quantities": [{"quantity": "the least kick that takes it off, in eV", "methods_and_checks": ["Molecular dynamics in r²SCAN in VASP, on few k-points, with each threshold found to within 3%. Where surfaces are compared, each has one site, chosen for its few bonds to the host, and beside a foreign atom if any is. It needn't be the easiest site. A group's atoms all get the same velocity, and the threshold for a recoil of just one of them could be quite different. A sample was searched again in other functionals. Three thresholds in r²SCAN were checked against electron-beam damage. A threshold's largest part is the energy to free an atom, which was checked by 24 elements' cohesive energies, without zero-point or spin–orbit terms. In r²SCAN those are a mean of 0.36 eV (6%) off, and the differences between elements 0.51 eV (25%), of which 94% have the right sign. The three thresholds meet the marks that were set beforehand, and those differences miss theirs, of 20%. Neither check has a surface of this sort, so it's unchecked."], "members": [{"member": "0°", "r²SCAN": 3.93}, {"member": "25°", "r²SCAN": 4.46}, {"member": "50°", "r²SCAN": 5.08}]}, {"quantity": "the frozen removal energy, in eV", "methods_and_checks": ["In VASP, on few k-points. The energy to take the kicked atoms far away with every atom frozen, theirs and the slab's, as single points on the r²SCAN structure. The slab and the free atoms are each neutral, and each the lowest that a few starting spins led to. The other methods start from r²SCAN's electronic states, and only rVV10 has long-range dispersion. Nothing relaxes, so it's more than a desorption energy. It can't be measured."], "members": [{"member": "0°", "r²SCAN": 3.55, "r²SCAN+rVV10": 3.67, "PBEsol": 3.8, "RPBE": 3.27, "HSE06": 3.54}, {"member": "25°", "r²SCAN": 3.55, "r²SCAN+rVV10": 3.67, "PBEsol": 3.8, "RPBE": 3.27, "HSE06": 3.54}, {"member": "50°", "r²SCAN": 3.55, "r²SCAN+rVV10": 3.67, "PBEsol": 3.8, "RPBE": 3.27, "HSE06": 3.54}], "agreement": {"margin": 0.1, "all methods": {"on_each_member's_sign": {"agree": 3, "disagree": 0}, "on_each_pair's_order": {"agree": 0, "disagree": 0, "too_close_to_tell": 3}}, "r²SCAN+rVV10 against r²SCAN": {"on_each_member's_sign": {"agree": 3, "disagree": 0}, "on_each_pair's_order": {"agree": 0, "disagree": 0, "too_close_to_tell": 3}, "mean_difference": 0.12, "mean_absolute_difference_as_percent_of_the_mean_size": 3.4, "mean_absolute_difference_in_changes_between_members_as_percent_of_their_mean_size": null}, "PBEsol against r²SCAN": {"on_each_member's_sign": {"agree": 3, "disagree": 0}, "on_each_pair's_order": {"agree": 0, "disagree": 0, "too_close_to_tell": 3}, "mean_difference": 0.25, "mean_absolute_difference_as_percent_of_the_mean_size": 7.0, "mean_absolute_difference_in_changes_between_members_as_percent_of_their_mean_size": null}, "RPBE against r²SCAN": {"on_each_member's_sign": {"agree": 3, "disagree": 0}, "on_each_pair's_order": {"agree": 0, "disagree": 0, "too_close_to_tell": 3}, "mean_difference": -0.28, "mean_absolute_difference_as_percent_of_the_mean_size": 7.9, "mean_absolute_difference_in_changes_between_members_as_percent_of_their_mean_size": null}, "HSE06 against r²SCAN": {"on_each_member's_sign": {"agree": 3, "disagree": 0}, "on_each_pair's_order": {"agree": 0, "disagree": 0, "too_close_to_tell": 3}, "mean_difference": -0.01, "mean_absolute_difference_as_percent_of_the_mean_size": 0.3, "mean_absolute_difference_in_changes_between_members_as_percent_of_their_mean_size": null}}}]}